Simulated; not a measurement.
{"material": "amorphous P₀.₉Nb₀.₁O₂.₅ on monolayer MoSe₂", "family": "amorphous insulators on monolayer channels", "design": {"channel": "MoSe2", "host": "P", "guest": "Nb", "share": 0.1, "nitrogen": 0}, "what": "one periodic stack of amorphous P₀.₉Nb₀.₁O₂.₅ and monolayer MoSe₂, with two interfaces", "formula": "Mo12Nb4H8O99P34Se24", "method": "A stack is periodic, with one perfect trigonal prismatic sheet of 12 formula units between the two faces of a film of the insulator. The film was melted and quenched alone by the learned potential PET-MAD, with every mass set to 25 u, and four hydrogens on each face, which extra anions balance (two H₂O in an oxide). Restraints kept it within 21 Å, the anions apart, and each hydrogen on an anion near its face. That potential, with D3's dispersion, laid the sheet on the film and set the stack's height. Then r²SCAN+rVV10 relaxed its atoms for up to about eight steps at Γ, and r²SCAN at one other k-point lined up the sheet and the film's middle by the potentials at their atoms. The insulator's edges are medians over 6 cells of the glass alone, which PET-MAD quenched and r²SCAN relaxed. They are from PBE0 with 1/ε∞ of exact exchange, in one snapshot of PET-MAD's zero-point and 300 K vibrations. The sheet is cut from the 2H crystal, as r²SCAN+rVV10 relaxes that. Its edges are the free sheet's in HSE06, each moved as spin–orbit coupling moves r²SCAN's. The code is our DFT code, but for the crystal, the spin–orbit shifts and the glass's ε∞, which are VASP's.", "check_against_measurements": {"summary": "This method failed its check, against 20 barriers for holes by photoemission on MoS₂ and WS₂ of one or more layers. A change of insulator was 1.31 eV off (root mean square), where 0.5 was allowed and predicting no change gives 1.28. The values were 1.0 eV off, and the worst, one each of TiO₂ and ZnO, 2.5 eV. Three changes of channel on silica were 0.95 eV off, against 0.57. Six conduction edges by internal photoemission were from 0.4 eV too low to 1.4 eV too high. These figures are from before hydrogen was tethered to the anions in the melt. The channel's gap, which the barrier for electrons subtracts, is unchecked, as are the density, the permittivity and the bonds.", "properties": {}}, "caveats": ["The barriers rest on the dipoles of the film's faces, which the potential and the assumed amount of hydrogen set, and the standard errors leave that out. The potential feels no long-range field, and nothing keeps a film unpolarised. So a stack's barriers are for the film's middle, between faces whose own can differ by 2 eV. An insulator that is grown on a sheet may meet it quite differently, and its screening of the sheet's gap isn't included.", "A stack has a gap if r²SCAN gives it over 0.3 eV at its one k-point. The others are averaged in, and the mean is unsound if they are the majority.", "By our own rule, a cell is partly crystallised if its cations' strongest Bragg peak is over half a perfect crystal's. Glassy ones have 0.15 to 0.4 of it, and some lie between.", "The hybrid's gaps of these glasses can miss those of real films by about 2 eV either way. Silica's is 9.9 eV against a measured 8.9 (Afanas'ev and Stesmans, 2000).", "The quick quench leaves defects in some films, such as molecules of water, or silicon with under four anions."], "this_stack": {"electron_barrier_ev": null, "hole_barrier_ev": null, "r2scan_gap_at_one_k_point_ev": 0.095}, "mean_of_all_stacks": {"electron_barrier_ev": null, "hole_barrier_ev": null, "percent_with_a_gap": 6.25}, "partly_crystallised": false, "strongest_bragg_peak_of_the_cations": 0.227, "closest_pair_across_without_hydrogen": {"atoms": "Se–O", "angstrom": 2.89}, "hydrogens_on_no_anion": 0, "oxygens_with_two_or_more_hydrogens": 2, "quench_ps": 15.6, "structure_from_learned_potential": {"lattice_angstrom": [[11.46, 0.0, 0.0], [-5.73, 9.924, 0.0], [0.0, 0.0, 27.342]], "sites_fractional": [["Mo", 0.1813, 0.6659, 0.0527], ["Se", 0.8482, 0.3327, 0.9921], ["Se", 0.8484, 0.3324, 0.1134], ["Mo", 0.3491, 0.9997, 0.0533], ["Se", 0.0133, 0.664, 0.9923], ["Se", 0.015, 0.6654, 0.1136], ["Mo", 0.1818, 0.168, 0.0535], ["Se", 0.8452, 0.8303, 0.994], ["Se", 0.8507, 0.8321, 0.1131], ["Mo", 0.3474, 0.4992, 0.0531], ["Se", 0.0145, 0.1656, 0.9925], ["Se", 0.0151, 0.1673, 0.1142], ["Mo", 0.5151, 0.8333, 0.0528], ["Se", 0.1811, 0.499, 0.9921], ["Se", 0.1807, 0.4996, 0.1134], ["Mo", 0.5143, 0.3323, 0.0537], ["Se", 0.1821, 0.0015, 0.9934], ["Se", 0.1814, 0.9996, 0.1135], ["Mo", 0.6801, 0.6642, 0.054], ["Se", 0.3488, 0.3334, 0.9931], ["Se", 0.3476, 0.3335, 0.1142], ["Mo", 0.8487, 0.9998, 0.0536], ["Se", 0.5151, 0.6658, 0.9925], ["Se", 0.5127, 0.666, 0.1133], ["Mo", 0.6818, 0.1668, 0.0528], ["Se", 0.349, 0.8335, 0.9922], ["Se", 0.3481, 0.8326, 0.1135], ["Mo", 0.8476, 0.4983, 0.0533], ["Se", 0.5146, 0.1665, 0.9924], ["Se", 0.5151, 0.1656, 0.1138], ["Mo", 0.015, 0.8312, 0.0528], ["Se", 0.6801, 0.4983, 0.9929], ["Se", 0.6813, 0.4982, 0.1145], ["Mo", 0.0146, 0.3328, 0.0529], ["Se", 0.6831, 0.0001, 0.9927], ["Se", 0.6813, 0.0005, 0.1133], ["O", 0.3356, 0.691, 0.7625], ["O", 0.5128, 0.6865, 0.6717], ["O", 0.6169, 0.9837, 0.2368], ["O", 0.8535, 0.1574, 0.589], ["O", 0.4077, 0.9154, 0.422], ["O", 0.6881, 0.2252, 0.7314], ["O", 0.7304, 0.305, 0.2241], ["P", 0.64, 0.4177, 0.5858], ["O", 0.337, 0.0238, 0.2292], ["P", 0.7986, 0.6014, 0.3803], ["O", 0.9006, 0.3158, 0.5195], ["O", 0.7012, 0.489, 0.6374], ["O", 0.9119, 0.5113, 0.4724], ["O", 0.8585, 0.6495, 0.7032], ["P", 0.9632, 0.2062, 0.631], ["O", 0.1455, 0.4634, 0.3721], ["O", 0.0151, 0.1796, 0.5244], ["P", 0.1972, 0.528, 0.4187], ["O", 0.118, 0.633, 0.7142], ["P", 0.8878, 0.9694, 0.417], ["O", 0.9058, 0.7792, 0.5074], ["P", 0.3446, 0.1546, 0.2495], ["P", 0.299, 0.8063, 0.4593], ["O", 0.743, 0.4568, 0.382], ["P", 0.8283, 0.6012, 0.2736], ["O", 0.4828, 0.1384, 0.3835], ["P", 0.2636, 0.887, 0.8471], ["P", 0.8424, 0.9146, 0.7481], ["O", 0.9234, 0.6932, 0.6115], ["O", 0.8231, 0.2023, 0.3433], ["O", 0.1078, 0.0581, 0.8211], ["Nb", 0.6913, 0.0688, 0.7036], ["O", 0.5522, 0.7492, 0.8124], ["O", 0.3564, 0.0434, 0.6231], ["P", 0.499, 0.1518, 0.6414], ["O", 0.2685, 0.9191, 0.7036], ["O", 0.6088, 0.9748, 0.8817], ["O", 0.0829, 0.43, 0.8604], ["O", 0.5644, 0.2831, 0.8623], ["O", 0.6875, 0.4632, 0.2773], ["O", 0.0882, 0.444, 0.4629], ["O", 0.0313, 0.5429, 0.6188], ["O", 0.4956, 0.2753, 0.2353], ["P", 0.2046, 0.5862, 0.7323], ["O", 0.5003, 0.5341, 0.4912], ["P", 0.6814, 0.7791, 0.395], ["P", 0.8015, 0.1703, 0.3948], ["O", 0.5499, 0.7617, 0.3853], ["O", 0.8483, 0.2978, 0.4296], ["O", 0.361, 0.0475, 0.8557], ["O", 0.1658, 0.2936, 0.8101], ["Nb", 0.9956, 0.7191, 0.4796], ["O", 0.0193, 0.9912, 0.4302], ["P", 0.5167, 0.0691, 0.4284], ["O", 0.8599, 0.8689, 0.7965], ["P", 0.5787, 0.2643, 0.7405], ["P", 0.1985, 0.1957, 0.8427], ["O", 0.7009, 0.9214, 0.6542], ["O", 0.2226, 0.6761, 0.4228], ["O", 0.6064, 0.2307, 0.3063], ["O", 0.1582, 0.8571, 0.8919], ["O", 0.9528, 0.9028, 0.8982], ["P", 0.0475, 0.6663, 0.5981], ["O", 0.8841, 0.1064, 0.4172], ["O", 0.3255, 0.5376, 0.4418], ["P", 0.0728, 0.0566, 0.6783], ["O", 0.7401, 0.7231, 0.6399], ["O", 0.0949, 0.3168, 0.611], ["O", 0.8153, 0.8954, 0.3661], ["O", 0.3467, 0.243, 0.8208], ["O", 0.9496, 0.2739, 0.2418], ["P", 0.6378, 0.3158, 0.2576], ["O", 0.9836, 0.0769, 0.6384], ["Nb", 0.9929, 0.8576, 0.8441], ["O", 0.1356, 0.4604, 0.7681], ["O", 0.8591, 0.0317, 0.2547], ["O", 0.326, 0.5364, 0.8289], ["P", 0.3832, 0.4366, 0.4535], ["O", 0.3416, 0.49, 0.5615], ["P", 0.8752, 0.1634, 0.5312], ["P", 0.2297, 0.9266, 0.654], ["O", 0.3416, 0.8184, 0.8514], ["O", 0.1177, 0.9697, 0.6469], ["O", 0.4382, 0.9752, 0.3116], ["O", 0.7152, 0.7874, 0.7241], ["O", 0.6638, 0.8038, 0.2814], ["P", 0.9353, 0.3956, 0.471], ["O", 0.898, 0.2223, 0.6752], ["O", 0.7909, 0.6949, 0.2423], ["O", 0.2424, 0.1845, 0.2336], ["O", 0.4311, 0.3985, 0.411], ["P", 0.4105, 0.5376, 0.694], ["O", 0.5958, 0.1001, 0.6442], ["O", 0.5524, 0.9443, 0.7304], ["O", 0.4799, 0.1574, 0.7794], ["O", 0.8197, 0.033, 0.7458], ["P", 0.4927, 0.5608, 0.5482], ["O", 0.8864, 0.6698, 0.8446], ["O", 0.9211, 0.6947, 0.4115], ["O", 0.5362, 0.5802, 0.2285], ["O", 0.6879, 0.6454, 0.3918], ["O", 0.189, 0.8465, 0.4637], ["O", 0.2012, 0.2205, 0.8952], ["Nb", 0.2008, 0.2979, 0.5527], ["P", 0.7111, 0.9355, 0.2445], ["O", 0.4197, 0.4327, 0.6685], ["O", 0.7584, 0.0612, 0.5056], ["O", 0.2724, 0.5372, 0.691], ["O", 0.3621, 0.1488, 0.3083], ["O", 0.8441, 0.6641, 0.326], ["O", 0.5443, 0.2641, 0.6023], ["O", 0.531, 0.4538, 0.572], ["O", 0.7041, 0.8304, 0.2006], ["O", 0.2726, 0.3251, 0.4854], ["P", 0.1678, 0.4284, 0.8218], ["P", 0.6674, 0.7837, 0.6696], ["O", 0.3554, 0.7812, 0.5028], ["P", 0.8145, 0.6368, 0.6531], ["O", 0.1739, 0.175, 0.7035], ["P", 0.4692, 0.1091, 0.3272], ["P", 0.4273, 0.6458, 0.7918], ["O", 0.2516, 0.1964, 0.5777], ["O", 0.1772, 0.8043, 0.6186], ["O", 0.6501, 0.0704, 0.4098], ["O", 0.4835, 0.2074, 0.6912], ["P", 0.658, 0.7074, 0.2377], ["O", 0.0634, 0.6863, 0.5432], ["O", 0.6194, 0.4036, 0.7502], ["O", 0.1619, 0.8583, 0.8072], ["O", 0.7403, 0.4372, 0.5499], ["O", 0.9413, 0.5928, 0.2544], ["O", 0.9617, 0.9403, 0.7124], ["O", 0.5256, 0.1337, 0.4746], ["O", 0.5806, 0.6981, 0.5639], ["O", 0.4459, 0.5539, 0.7506], ["O", 0.7562, 0.8558, 0.4455], ["P", 0.4489, 0.1922, 0.8332], ["H", 0.8971, 0.139, 0.2503], ["H", 0.3744, 0.9815, 0.251], ["H", 0.9968, 0.3232, 0.2707], ["H", 0.8755, 0.2923, 0.2372], ["H", 0.6538, 0.9292, 0.8693], ["H", 0.5167, 0.9177, 0.8704], ["H", 0.8485, 0.5906, 0.8244], ["H", 0.189, 0.9066, 0.9228]]}, "structure_after_r2scan": {"lattice_angstrom": [[11.46, 0.0, 0.0], [-5.73, 9.924, 0.0], [0.0, 0.0, 27.342]], "sites_fractional": [["Mo", 0.183, 0.6597, 0.0547], ["Se", 0.8497, 0.3268, 0.9937], ["Se", 0.8504, 0.3264, 0.1155], ["Mo", 0.3512, 0.9932, 0.0552], ["Se", 0.0155, 0.6587, 0.9939], ["Se", 0.0168, 0.6594, 0.1159], ["Mo", 0.1831, 0.1613, 0.0547], ["Se", 0.847, 0.8237, 0.9954], ["Se", 0.851, 0.8261, 0.1161], ["Mo", 0.3488, 0.4921, 0.0546], ["Se", 0.0159, 0.1592, 0.9937], ["Se", 0.0171, 0.1605, 0.116], ["Mo", 0.5171, 0.8268, 0.055], ["Se", 0.1827, 0.4928, 0.9937], ["Se", 0.1823, 0.4925, 0.1155], ["Mo", 0.516, 0.3259, 0.0554], ["Se", 0.184, 0.9937, 0.9951], ["Se", 0.1831, 0.9935, 0.1154], ["Mo", 0.682, 0.6585, 0.0559], ["Se", 0.3508, 0.327, 0.9941], ["Se", 0.349, 0.3264, 0.116], ["Mo", 0.8507, 0.9931, 0.0553], ["Se", 0.5169, 0.6596, 0.9942], ["Se", 0.5132, 0.6576, 0.1153], ["Mo", 0.6836, 0.1603, 0.0546], ["Se", 0.3507, 0.8267, 0.9941], ["Se", 0.35, 0.826, 0.1159], ["Mo", 0.8496, 0.4929, 0.0551], ["Se", 0.5168, 0.1602, 0.994], ["Se", 0.5173, 0.1595, 0.116], ["Mo", 0.0158, 0.825, 0.055], ["Se", 0.6823, 0.4928, 0.9946], ["Se", 0.683, 0.492, 0.1166], ["Mo", 0.0161, 0.3258, 0.0546], ["Se", 0.6846, 0.9933, 0.9941], ["Se", 0.684, 0.9948, 0.1154], ["O", 0.3422, 0.6873, 0.7612], ["O", 0.5155, 0.6826, 0.6716], ["O", 0.5777, 0.972, 0.2399], ["O", 0.8558, 0.1614, 0.587], ["O", 0.4208, 0.9274, 0.4286], ["O", 0.6915, 0.2258, 0.7288], ["O", 0.7169, 0.3031, 0.2283], ["P", 0.6433, 0.4165, 0.5835], ["O", 0.3427, 0.0172, 0.2303], ["P", 0.7931, 0.6096, 0.3819], ["O", 0.908, 0.3276, 0.5195], ["O", 0.7041, 0.4879, 0.6349], ["O", 0.9199, 0.526, 0.4726], ["O", 0.8612, 0.6442, 0.7016], ["P", 0.9658, 0.2071, 0.6291], ["O", 0.1446, 0.4723, 0.3733], ["O", 0.0133, 0.1822, 0.5207], ["P", 0.2033, 0.5386, 0.4191], ["O", 0.1292, 0.6352, 0.7116], ["P", 0.8928, 0.9832, 0.4132], ["O", 0.9287, 0.812, 0.5086], ["P", 0.3363, 0.1386, 0.2528], ["P", 0.3048, 0.8137, 0.4614], ["O", 0.7328, 0.4656, 0.3893], ["P", 0.8132, 0.6028, 0.274], ["O", 0.4756, 0.1446, 0.3891], ["P", 0.263, 0.8792, 0.8464], ["P", 0.847, 0.9136, 0.7473], ["O", 0.9255, 0.6955, 0.6101], ["O", 0.8247, 0.2151, 0.3434], ["O", 0.1105, 0.0543, 0.818], ["Nb", 0.6919, 0.0649, 0.7029], ["O", 0.558, 0.7458, 0.811], ["O", 0.3592, 0.0447, 0.6208], ["P", 0.5035, 0.1511, 0.6393], ["O", 0.2727, 0.9253, 0.7024], ["O", 0.6119, 0.0032, 0.8684], ["O", 0.0865, 0.4217, 0.86], ["O", 0.5702, 0.2779, 0.8576], ["O", 0.6766, 0.4626, 0.2821], ["O", 0.0978, 0.4609, 0.4648], ["O", 0.0329, 0.5451, 0.616], ["O", 0.4815, 0.271, 0.2418], ["P", 0.2103, 0.584, 0.7317], ["O", 0.5028, 0.5334, 0.4895], ["P", 0.6817, 0.7938, 0.3948], ["P", 0.8059, 0.1852, 0.3949], ["O", 0.5494, 0.779, 0.3914], ["O", 0.8607, 0.3143, 0.4294], ["O", 0.3673, 0.04, 0.8521], ["O", 0.1727, 0.2917, 0.8062], ["Nb", 0.0023, 0.7363, 0.4797], ["O", 0.027, 0.0065, 0.4224], ["P", 0.5219, 0.0842, 0.4327], ["O", 0.8676, 0.8666, 0.7945], ["P", 0.5824, 0.264, 0.7385], ["P", 0.2017, 0.1912, 0.84], ["O", 0.7021, 0.9176, 0.653], ["O", 0.2348, 0.6892, 0.4224], ["O", 0.5976, 0.2311, 0.3114], ["O", 0.1623, 0.8619, 0.8914], ["O", 0.96, 0.9112, 0.8987], ["P", 0.0503, 0.6705, 0.5967], ["O", 0.8871, 0.1185, 0.4168], ["O", 0.3313, 0.5443, 0.4406], ["P", 0.0726, 0.0565, 0.6762], ["O", 0.7413, 0.72, 0.6392], ["O", 0.0974, 0.3171, 0.6084], ["O", 0.8106, 0.9105, 0.3637], ["O", 0.3497, 0.2361, 0.8188], ["O", 0.9287, 0.2612, 0.2361], ["P", 0.626, 0.3148, 0.2621], ["O", 0.9843, 0.0765, 0.6355], ["Nb", 0.9975, 0.8578, 0.8462], ["O", 0.1385, 0.4604, 0.7678], ["O", 0.8234, 0.0224, 0.2537], ["O", 0.3302, 0.5327, 0.8279], ["P", 0.3859, 0.4398, 0.4511], ["O", 0.3445, 0.4888, 0.56], ["P", 0.8764, 0.1715, 0.5292], ["P", 0.2334, 0.9305, 0.6527], ["O", 0.336, 0.8057, 0.8513], ["O", 0.121, 0.9723, 0.6446], ["O", 0.4505, 0.9728, 0.3247], ["O", 0.7188, 0.7853, 0.7234], ["O", 0.6326, 0.8004, 0.2862], ["P", 0.9436, 0.4107, 0.4716], ["O", 0.9034, 0.225, 0.6734], ["O", 0.7646, 0.6961, 0.2497], ["O", 0.2239, 0.154, 0.2383], ["O", 0.4354, 0.4054, 0.4081], ["P", 0.4142, 0.5325, 0.6938], ["O", 0.5971, 0.096, 0.6422], ["O", 0.5518, 0.942, 0.7296], ["O", 0.4801, 0.1537, 0.7752], ["O", 0.8233, 0.031, 0.7447], ["P", 0.4949, 0.5574, 0.5467], ["O", 0.8821, 0.6711, 0.8482], ["O", 0.911, 0.7069, 0.4148], ["O", 0.5084, 0.5645, 0.2401], ["O", 0.6838, 0.6595, 0.3868], ["O", 0.195, 0.8557, 0.4635], ["O", 0.2033, 0.2185, 0.8921], ["Nb", 0.2005, 0.2977, 0.5498], ["P", 0.6745, 0.9259, 0.2461], ["O", 0.4245, 0.4296, 0.667], ["O", 0.757, 0.0739, 0.5035], ["O", 0.2754, 0.53, 0.6908], ["O", 0.3496, 0.1267, 0.3118], ["O", 0.8494, 0.662, 0.3282], ["O", 0.5517, 0.2627, 0.5994], ["O", 0.5315, 0.4489, 0.5698], ["O", 0.6615, 0.8129, 0.2049], ["O", 0.274, 0.3276, 0.4819], ["P", 0.1718, 0.4231, 0.8211], ["P", 0.6696, 0.7812, 0.6695], ["O", 0.3486, 0.7788, 0.506], ["P", 0.8163, 0.6346, 0.6518], ["O", 0.1721, 0.1766, 0.7011], ["P", 0.4658, 0.1046, 0.3329], ["P", 0.4323, 0.6417, 0.7914], ["O", 0.2504, 0.194, 0.5737], ["O", 0.1797, 0.8057, 0.6182], ["O", 0.6561, 0.0908, 0.4121], ["O", 0.4891, 0.2105, 0.6879], ["P", 0.6251, 0.6976, 0.2445], ["O", 0.0669, 0.6951, 0.542], ["O", 0.6211, 0.4029, 0.7481], ["O", 0.1613, 0.8504, 0.8065], ["O", 0.7447, 0.4411, 0.5472], ["O", 0.9227, 0.6, 0.249], ["O", 0.9627, 0.9381, 0.7092], ["O", 0.5327, 0.1496, 0.479], ["O", 0.5849, 0.6944, 0.5625], ["O", 0.4502, 0.5483, 0.7499], ["O", 0.7681, 0.8675, 0.444], ["P", 0.452, 0.1848, 0.8304], ["H", 0.8694, 0.1331, 0.2466], ["H", 0.4046, 0.9897, 0.2438], ["H", 0.9825, 0.3142, 0.2635], ["H", 0.8588, 0.286, 0.2315], ["H", 0.663, 0.9576, 0.8671], ["H", 0.5198, 0.9308, 0.8637], ["H", 0.8467, 0.5951, 0.8263], ["H", 0.1922, 0.912, 0.9229]]}, "definitions": "The barrier for holes is the channel's valence edge less the insulator's, and that for electrons is the insulator's conduction edge less the channel's. By our own rule, the glass's valence edge passes over one filled level for every 20 anions, which in oxides usually puts it 0.2 to 0.7 eV under the highest, and with nitrogen can put it further. Its conduction edge passes over up to as many empty levels that are spread over fewer than ten atoms.", "notes_on_the_results": {"why_null": "Most of this design's stacks have no gap, so charge can cross their interfaces and pin the line-up. The mean barriers are left null, as are those of each stack with no gap."}, "run_times": ["r²SCAN and HSE06 on the channel in our DFT code, 2 runs (3 to 12 atoms): 10 to 58 s each on 16 vCPUs (AMD EPYC).", "melt, quench and vibrations of the glass with PET-MAD, 6 runs (105 atoms): 2,076 to 3,043 s each on 4 vCPUs (AMD EPYC).", "r²SCAN relaxation of the glass in our DFT code, 6 runs (105 atoms): 503 to 1,063 s each on 16 vCPUs (AMD EPYC, Intel Xeon).", "levels of the glass in our DFT code, once with HSE06 and twice with dielectric-dependent PBE0, 6 runs (105 atoms): 266 to 417 s each on 16 vCPUs (AMD EPYC, Intel Xeon).", "melt and quench of the film with PET-MAD, 16 runs (145 atoms): 1,840 to 4,997 s each on 4 vCPUs (AMD EPYC).", "relaxation of the sheet on the film with PET-MAD and D3, 16 runs (181 atoms): 551 to 871 s each on 4 vCPUs (AMD EPYC).", "r²SCAN+rVV10 relaxation of the stack in our DFT code, 16 runs (181 atoms): 89 to 230 s each on 16 vCPUs (AMD EPYC, Intel Xeon)."]}